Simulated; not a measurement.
{"formula": "MgAs2", "space_group": "P2_1/c", "property": "spin–orbit splittings at the band edges", "method": {"name": "r²SCAN with spin–orbit coupling", "program": "dft", "known_error": "In our tests on 11 semiconductors with no atom heavier than tellurium, r²SCAN's split-off energies were typically 5% under the measured ones (in Carrier and Wei, arXiv:cond-mat/0403409), while its gaps are usually too narrow, and its spin splittings have had only one test against measurement (Sakano et al., arXiv:1205.3005)."}, "notes": ["The bands, and so the gap, were made self-consistent with spin–orbit coupling, with no atom moved.", "The crystal has an inversion, which with time reversal keeps every level twofold, so no band's spins are split.", "Coordinates of k are in the reciprocal axes of the conventional cell."], "caution": "The crystal's structure or ground state is in some doubt; see the notes after the results.", "structure": {"cell": {"a": 9.759, "b": 7.988, "c": 8.343, "beta": 102.45}, "sites": [["Mg", "4e", 0.0732, 0.2498, 0.3881], ["Mg", "4e", 0.3862, 0.608, 0.2235], ["As", "4e", 0.0848, 0.7321, 0.9016], ["As", "4e", 0.2332, 0.5202, 0.4403], ["As", "4e", 0.2507, 0.5032, 0.9267], ["As", "4e", 0.379, 0.5624, 0.713]], "relaxed_in": "r²SCAN+rVV10", "starting_structure": "a guess, made by putting other elements into another crystal's structure, and relaxing or resizing it with learned potentials"}, "values": {"r²SCAN_gap_without_the_coupling_eV": 0.7, "r²SCAN_gap_with_the_coupling_eV": 0.7, "valence_top_at": "near k = (0, 0.38, 0)", "conduction_bottom_at": "Γ", "valence_spin_splitting_meV": 0, "valence_spin_splitting_coefficient_α_eV_Å": 0, "conduction_spin_splitting_meV": 0, "conduction_spin_splitting_coefficient_α_eV_Å": 0}, "ground_state": {"method": "r²SCAN+rVV10", "program": "dft", "energy_above_hull_meV_per_atom": 87, "magnetic_order": "none"}, "notes_on_the_results": {"notes": ["Without the coupling, neither edge is a threefold level that lies clear of the other bands, so no split-off energy is given.", "The remaining notes are on the crystal's structure and ground state.", "Another structure of this formula, one from Alexandria in space group I4_122, lies 39 meV per atom below the crystal.", "At its size, the gap in r²SCAN+rVV10 is typically 20 to 40% too narrow, by our tests, and can be under half the real one."]}, "run_times": {"this_property": ["r²SCAN single point (24 atoms, 18 k-points): 23 s on 4 vCPUs (AMD EPYC).", "r²SCAN single point (24 atoms, 60 k-points): 14 s on 16 vCPUs (AMD EPYC).", "r²SCAN single point with band energies, 2 runs (24 atoms, 40 k-points): 37 s (bands at 97 k-points) and 67 s (bands at 24 k-points) on 16 vCPUs.", "r²SCAN+SOC single point with band energies (24 atoms, 24 k-points, with a search for the band edges over many further k-points): 46 s on 16 vCPUs (AMD EPYC).", "Together these used 45 vCPU-minutes."]}}